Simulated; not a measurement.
{"formula": "PaP2", "space_group": "P4/nmm", "property": "surface energy and work function", "of": {"face": "(1 0 0)", "termination": "PaP2, with PaP2 at 1.93 Å beneath it as cut"}, "method": {"name": "r²SCAN on a slab", "program": "dft", "known_error": "In our r²SCAN tests, work functions were 0.2 eV too low on average and up to 0.7 (37 faces of 16 crystals), and five elements' mean surface energies within 21% of measurement; compounds' are untested."}, "notes": ["The slab has no spin, so any moment that Pa would take up at the face is left out.", "The surface stress is rough: in our test on one face of a metal, it went from 0.8 to 1.9 N/m with the mesh and the thickness.", "The cut breaks 19.7 Pa–P (2.81 to 2.92 Å) and 6.6 P–P (2.73 Å) bonds per nm², for the two new faces together.", "The slab is bare and stoichiometric. A learned potential (PET-OMat) chose its cut and starting positions, from which r²SCAN relaxed it. A reconstruction may have been missed, and no other thickness was tried.", "The values leave out spin–orbit coupling.", "The remaining notes are on the crystal's structure and ground state.", "A real form can lie above another if it is made at high pressure or temperature. DFT can also misrank two forms, as r²SCAN puts rutile above anatase, and hcp Co above bcc.", "Few compounds of Pa have been made, so a missing competing phase is likelier than usual.", "DFT can miss strong correlation in the 5f bands of protactinium, so the real states at the Fermi level may be quite different."], "values": {"surface_energy_J_per_m2": 1.47, "work_function_eV": 4.41, "tensile_surface_stress_averaged_over_directions_N_per_m": 0.8, "outer_atoms_move_out_from_slab_middle_A": {"Pa": -0.25, "P": 0.05}}, "structure": {"origin_choice": 2, "cell": {"a": 3.859, "c": 7.883}, "sites": [["Pa", "2c", 0.25, 0.25, 0.278], ["P", "2a", 0.75, 0.25, 0], ["P", "2c", 0.25, 0.25, 0.6385]], "relaxed_in": "r²SCAN", "starting_structure": "a calculated one from the Materials Project", "slab": {"atoms": 24, "thickness_A": 15.4, "surface_cell": {"a": 3.86, "b": 7.88, "gamma": 90.0}}}, "ground_state": {"method": "r²SCAN", "program": "dft", "energy_above_hull_meV_per_atom": 6, "magnetic_order": "none"}, "notes_on_the_results": {"notes": ["Another cut of this face gives 1.41 J/m².", "The remaining notes are on the crystal's structure and ground state.", "The crystal lies 6 meV per atom above another structure of this formula, one built by analogy with a form of UP₂, in space group I4mm."]}, "run_times": {"this_property": ["The learned potential PET-OMat, first guess at the structure, which DFT may not use (6 atoms): 9 s on 4 vCPUs (AMD EPYC).", "The learned potential PET-OMat, screening and relaxations of candidate slabs, 3 runs (at most 112 atoms): from 68 s (1 face) to 2.4 min (12 faces) on 16 vCPUs (AMD EPYC), summing to 4.7 min.", "r²SCAN relaxation in a fixed cell, 4 runs (cell with vacuum): from 11 s (12 atoms, 100 k-points, 4 steps) to 93 s (48 atoms, 30 k-points, 8 steps) on 16 vCPUs (AMD EPYC), summing to 3.2 min.", "r²SCAN single point, 4 runs: from 18 s (6 atoms, 1,764 k-points) to 47 s (6 atoms, 1,862 k-points) on 4 vCPUs (AMD EPYC), summing to 2.0 min.", "r²SCAN single point, 4 runs: from 24 s (12 atoms, 952 k-points) to 1.7 min (48 atoms, 56 k-points, cell with vacuum) on 16 vCPUs (AMD EPYC), summing to 3.4 min.", "Together these used 3.1 vCPU-hours.", "These runs were for 4 cuts of its faces together."]}}